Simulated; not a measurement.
{"title": "Self-diffusion of Ni in NiAl, by Ni vacancies", "series": ["Guests in NiAl, on the Ni site"], "method": "Plane-wave PAW DFT in our DFT code, in a neutral periodic cell of the ideal crystal, of fixed size, at 0 K, with no zero-point energy or spin–orbit coupling. The learned potential PET-OMat-S 1.0 proposed starting structures, and gives none of the values. r²SCAN relaxed them with quicker settings: a 2×2×2 k-mesh, a smearing of 0.2 eV, coarser grids, larger cores for a host's late metals, and plane waves that fade out around 390 eV. r²SCAN's energies are single points at those structures, on a 6×6×6 mesh (interpolated from a coarser one) with that cutoff at 510 eV and a search for lower electronic and magnetic states, and are extrapolated from a smearing of 0.1 eV to none. PBEsol, RPBE and optB86b-vdW gave single points on the coarse mesh, with spin only where r²SCAN has moments and with those structures stretched to each one's own lattice, and take r²SCAN's correction for the mesh.", "search": "The potential found 5 forms and tried 38 paths between them. r²SCAN then made 6 relaxations, screened the saddles that could matter by single points, and made 6 climbing-image elastic bands, from bent starts. No saddle's vibrations were calculated. The search allows one vacancy, within 5.2 Å of the guest, and at most one host atom on a wrong site, so it leaves out clusters of vacancies. This is diffusion through the perfect lattice, while in a real film grain boundaries are often much faster.", "definitions": "The guest is one marked atom of the host's. The migration barrier is the highest saddle of the lowest path found on which the guest can travel without end, over the defect's lowest form. The activation energy also has the cost of making the vacancy. A removed host atom goes to a reservoir at either of two limits. Each is where the host meets that pure element (face-centred cubic Ni, whose atoms' moments, in μB, are 0.7 in r²SCAN, 0.6 in PBEsol, 0.7 in RPBE and 0.6 in optB86b-vdW; face-centred cubic Al) or, if that comes first, where the other element's vacancies cost nothing. Each method has its own limits, which are named as in r²SCAN. These are outer bounds, which ignore antisites, the host's other compounds and any that the guest would form. A relaxation volume is by how much the defect would swell a free crystal, and directions are on the conventional cell's three axes.", "known_errors": "Against measurements, the main method's activation energies with equilibrium vacancies, taken at a pure element's chemical potential or midway between the two and not at these records' narrower limits, were 51% off on average (2.25 eV, and at worst 101% too high, for Mo in MoSi₂) for 10 cases in TiC, ZrC, NbC, NiAl, MoSi₂, TiSi₂, CoSi₂ and TiN, and 9 were too high. That misses our mark for the values. The other functionals erred alike. The cell's size and the search's limits explain a part. The rest, which wasn't tested, is probably that real samples are off stoichiometry, and diffuse by clusters of defects or along boundaries. So diffusion in a real film may be many decades faster. The barrier wasn't checked apart from the other terms. In tests, a final mesh 1.6 times as dense moved 9 barriers by 0.01 eV on average (0.4% of their size, and 0.03 eV at most), and 21 vacancies' formation energies by 0.03 eV on average (1.4% of their size, and 0.13 eV at most). Cells of twice the size moved 14 barriers by 0.09 eV on average (3.0% of their size, and 0.39 eV at most), and 12 vacancies' formation energies by 0.07 eV on average (2.3% of their size, and 0.29 eV at most). VASP in our DFT code's place moved 7 barriers by 0.01 eV on average (0.3% of their size, and 0.02 eV at most), and 4 vacancies' formation energies by 0.01 eV on average (0.3% of their size, and 0.02 eV at most). The search can miss a lower path or form. Of 53 routes that a test searched again, twice as hard and with other potentials, 4 ended with a saddle or a resting form over 0.1 eV lower, and 2 with one that much higher, by up to 23% of the barrier. ", "doubts": ["Some of these results are doubtful; see the notes after them."], "host": {"name": "NiAl", "structure": "CsCl type", "space_group": "Pm-3m (221)", "r²SCAN lattice constants, Å": [2.864, 2.864, 2.864], "r²SCAN bulk modulus, GPa": 176, "supercell": "108 sites, at least 12.15 Å from their images", "formation energy, eV per atom": {"r²SCAN": -0.67, "PBEsol": -0.67, "RPBE": -0.64, "optB86b-vdW": -0.66}, "r²SCAN mean Bader charges, e": {"Ni": -1.94, "Al": 1.94}, "r²SCAN chemical potentials, in eV from the pure elements'": {"Ni-rich": {"Ni": 0.0, "Al": -1.34}, "Al-rich (where Ni vacancies cost nothing)": {"Ni": -1.06, "Al": -0.29}}}, "values": {"migration barrier, eV": {"r²SCAN": 2.82, "PBEsol": 2.67, "RPBE": 2.43, "optB86b-vdW": 2.52}, "vacancy's formation energy, eV": {"against pure Ni": {"r²SCAN": 1.06, "PBEsol": 1.12, "RPBE": 1.04, "optB86b-vdW": 1.06}, "Ni-rich": {"r²SCAN": 1.06, "PBEsol": 1.12, "RPBE": 1.04, "optB86b-vdW": 1.06}, "Al-rich (where Ni vacancies cost nothing)": {"r²SCAN": 0.0, "PBEsol": 0.0, "RPBE": 0.0, "optB86b-vdW": 0.0}}, "activation energy with equilibrium vacancies, eV": {"Ni-rich": {"r²SCAN": 3.88, "PBEsol": 3.79, "RPBE": 3.47, "optB86b-vdW": 3.58}, "Al-rich (where Ni vacancies cost nothing)": {"r²SCAN": 2.82, "PBEsol": 2.67, "RPBE": 2.43, "optB86b-vdW": 2.52}}, "directions": "That barrier is for travel in all three dimensions.", "agreement": "r²SCAN, PBEsol, RPBE and optB86b-vdW put the migration barrier from 2.43 to 2.82 eV, a spread of 14% of r²SCAN's value."}, "rates": {"about": "Each is log₁₀ of a rate in s⁻¹, as ν exp(−E/kT) with that functional's energy. ν is 5.2 THz, the frequency in a sine-shaped well of the limiting hop's r²SCAN height, length and mass. That leaves out the entropy and the number of equivalent hops, which can add two or more decades, and an error of 0.1 eV is 0.75 decades at 400 °C.", "one vacancy's passages over the highest saddle": {"100 °C": {"r²SCAN": -25.4, "PBEsol": -23.4, "RPBE": -20.1, "optB86b-vdW": -21.3}, "400 °C": {"r²SCAN": -8.4, "PBEsol": -7.3, "RPBE": -5.5, "optB86b-vdW": -6.2}, "800 °C": {"r²SCAN": -0.5, "PBEsol": 0.2, "RPBE": 1.3, "optB86b-vdW": 0.9}}}, "the lowest form, in r²SCAN": {"form": "The guest is on a site of Ni, 0.02 Å from its centre. Empty site: Ni (4.0 Å from the guest).", "guest's nearest atoms' distances, Å": {"Al": [2.48, 2.48, 2.48, 2.48, 2.48, 2.48, 2.5, 2.5], "Ni": [2.85, 2.85, 2.86, 2.86, 2.88, 2.88]}, "guest's Bader charge, e": -1.86, "guest's Bader volume, Å³": 17.8, "guest's moment, μB": 0.0, "relaxation volume, Å³": -2.9, "atoms around the guest (x y z from it, Å)": "Al 1.45 -1.40 1.45; Al 1.45 1.40 1.45; Al 1.41 -1.44 -1.45; Al 1.41 1.44 -1.45; Al -1.45 1.44 1.41; Al -1.45 -1.44 1.41; Al -1.45 -1.43 -1.45; Al -1.45 1.43 -1.45; Ni 2.85 0.00 -0.06; Ni -0.06 0.00 2.85; Ni -0.01 -2.86 -0.01; Ni -0.01 2.86 -0.01; Ni -2.88 0.00 -0.02; Ni -0.02 0.00 -2.88"}, "the highest saddle, in r²SCAN": {"on a hop in which": "an atom of Ni moves 2.94 Å", "that atom's nearest atoms' distances, Å": {"Al": [2.21, 2.23, 2.27, 2.29]}, "guest's nearest atoms' distances, Å": {"Al": [2.47, 2.47, 2.48, 2.48, 2.49, 2.49, 2.5, 2.5], "Ni": [2.8, 2.85, 2.85, 2.89, 2.93, 3.16]}, "guest's moment, μB": 0.0, "relaxation volume, Å³": 3.3, "atoms around the guest (x y z from it, Å)": "Al 1.48 1.41 -1.39; Al -1.44 -1.45 1.40; Al 1.48 -1.40 -1.41; Al 1.23 1.64 1.40; Al -1.42 -1.42 -1.47; Al -1.46 1.46 1.40; Al -1.43 1.42 -1.47; Al 1.34 -1.58 1.40; Ni 0.00 0.00 2.80; Ni 0.06 0.00 -2.85; Ni -2.85 0.00 -0.04; Ni 0.00 -2.89 -0.09; Ni -0.04 2.92 -0.11; Ni 2.84 0.12 1.40"}, "path": {"about": "Energies here are r²SCAN's with the quicker settings, over form A, which is the lowest with the final ones. These hops can be repeated without end, and each round advances the guest by 1.65 Å along [1 -1 -1] on average.", "forms": {"A": {"energy, eV": 0.0, "form": "The guest is on a site of Ni, 0.02 Å from its centre. Empty site: Ni (4.0 Å from the guest)."}, "B": {"energy, eV": 0.0, "form": "The guest is on a site of Ni, 0.04 Å from its centre. Empty site: Ni (2.9 Å from the guest)."}}, "hops": [{"from": "A", "to": "B", "in which": "an atom of Ni moves 2.94 Å", "top, eV": 2.82}, {"from": "B", "to": "B", "in which": "the guest moves 2.95 Å", "top, eV": 2.86}, {"from": "B", "to": "A", "in which": "an atom of Ni moves 2.94 Å", "top, eV": 2.82}]}, "notes_on_the_results": {"doubts": ["A host atom's hop limits the path, and atoms can take wrong sites well under its top. Cycles with two host atoms on wrong sites weren't tried, so the barrier is an upper bound."]}, "run_times": ["r²SCAN relaxation of the perfect supercell, in our DFT code (108 atoms): 32 s on 16 vCPUs (AMD EPYC).", "r²SCAN single points at the full cutoff, on the fine mesh with a search for lower electronic states, and on the coarse mesh, in our DFT code, 8 runs (107 to 108 atoms): 1,017 to 1,446 s each on 16 vCPUs (AMD EPYC).", "single points in PBEsol, RPBE, optB86b-vdW, in our DFT code, 3 runs (107 to 108 atoms): 82 to 597 s each on 8 vCPUs (AMD EPYC).", "relaxations of a reference crystal or molecule in each functional, in our DFT code, 6 runs (1 to 4 atoms): 4 to 18 s each on 8 vCPUs (AMD EPYC).", "a search for forms and paths with the learned potential PET-OMat-S 1.0, which only proposes structures (107 atoms): 245 s on 8 vCPUs (AMD EPYC).", "a stretch of the search for the lowest path, which is many r²SCAN relaxations and elastic bands, in our DFT code (107 atoms): 655 s on 16 vCPUs (AMD EPYC).", "a search for single sites' forms with the learned potential PET-OMat-S 1.0, which only proposes structures (107 atoms): 409 s on 4 vCPUs (AMD EPYC).", "r²SCAN relaxations of one site, in our DFT code (107 atoms): 25 s on 8 vCPUs (AMD EPYC)."]}